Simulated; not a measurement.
{"formula": "CrNi14Zn", "space_group": "P4/mmm", "property": "orbital make-up of the electronic states", "method": {"name": "r²SCAN, with Löwdin's projections of the states", "program": "our DFT code", "known_error": "In our tests on 61 crystals, our DFT code and VASP agreed within 0.05 eV on a centre and 1 point on a share nine times in ten, but another choice of orbitals often changes a share by 10 to 60% of itself, and typically moves a centre by 0.1 eV, or by 0.3 for an early metal's d and 0.7 for a metal's p."}, "notes": ["Our DFT code projects the states on free atoms' orbitals, made orthogonal by Löwdin's method, and our own script averages over energy, so counts and shares are approximate.", "A shell's centre is the mean energy of the middle 80% of its filled states, over all its element's atoms, and its marks are the means around their 10% and 90% points. Its count includes its share of the bonds, so a formally empty shell has one too.", "In our tests against measurement (in arXiv:1505.05245 and arXiv:2007.11150), r²SCAN put the d states of Zn and Cd 1.6 to 3.2 eV too high.", "Energies are from the Fermi level, and states are counted down to −12 eV, or −17 for Cr 3d and Zn 3d. A shell may have gaps between its marks, so its centre is a mean and needn't be a level. Weight in a distant band can pull a mark far out, and the centre too.", "Densities of states are of both spins, and are converged to about 5%, except beside narrow peaks and in dips. Those at the Fermi level are averaged over about 0.1 eV, so beside a steep edge they take in its tail.", "The rest of the states lies in shells that aren't named, such as most elements' outer s, or in no orbital, as between the atoms. Most metals' empty p shells aren't projected on, so their neighbours' counts and shares take in part of that weight.", "The remaining notes are on the crystal's structure and ground state.", "r²SCAN puts the magnetic metals Cr, Fe and Co too low in energy beside many of their compounds, so one that has been made can seem unstable, most of all where that element is among its competing phases.", "r²SCAN can give a metal moments that are too large, or that the real one lacks, and can choose the wrong order."], "structure": {"cell": {"a": 4.954, "c": 7.032}, "sites": [["Cr", "1a", 0, 0, 0], ["Ni", "1b", 0, 0, 0.5], ["Ni", "1d", 0.5, 0.5, 0.5], ["Ni", "2e", 0, 0.5, 0.5], ["Ni", "2f", 0, 0.5, 0], ["Ni", "8r", 0.2491, 0.2491, 0.2551], ["Zn", "1c", 0.5, 0.5, 0]], "relaxed_in": "r²SCAN", "starting_structure": "a calculated one from the Alexandria database"}, "values": {"filled_shells": {"Cr 3d": {"electrons_per_atom": 5.1, "centre_eV": -2.63, "lower_mark_eV": -4.7, "upper_mark_eV": -0.5}, "Ni 3d": {"electrons_per_atom": 8.8, "centre_eV": -2.24, "lower_mark_eV": -4.2, "upper_mark_eV": -0.7}, "Zn 3d": {"electrons_per_atom": 10.0, "centre_eV": -7.36, "lower_mark_eV": -7.5, "upper_mark_eV": -6.5}}, "states_at_the_fermi_level_per_eV_per_atom": 0.97, "mean_states_per_eV_per_atom_in_ranges_from_the_fermi_level": {"−1.5 to 0 eV": 1.76, "−0.3 to 0 eV": 1.02, "0 to 0.3 eV": 1.02, "0 to 1.5 eV": 0.67}, "shares_at_the_fermi_level_percent": {"Ni 3d": 85, "Cr 3d": 6, "the rest": 9}, "states_at_the_fermi_level_per_eV_per_atom_of_its_element": {"Cr 3d": 0.92, "Ni 3d": 0.94, "Zn 3d": 0.013}}, "ground_state": {"method": "r²SCAN", "program": "our DFT code", "energy_above_hull_meV_per_atom": 20, "magnetic_order": "ferrimagnetic"}, "notes_on_the_results": {"notes": ["Within 1.5 eV of the Fermi level the density of states, per eV and atom and averaged over about 0.1 eV, is highest (2.54) at the lower end of that range. Within 1.5 eV of the Fermi level it is lowest (0.38) at +0.75 eV."]}, "run_times": {"this_property": ["Our DFT code, r²SCAN single point with density of states (16 atoms, 245 k-points, 1,690-point k-mesh for the density of states, spin-polarised): 66 s on 16 vCPUs (Intel Xeon)."]}}